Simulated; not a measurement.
{"formula": "CsTmZnTe3", "space_group": "Cmcm", "property": "point defect", "of": {"defect": "Mg on Tm's site"}, "method": {"name": "r²SCAN+rVV10 supercell at one k-point, searched from several starting structures in PBEsol, corrected for its size, and set against HSE06's band edges", "program": "VASP 6.6.1, with our DFT code for the band edges and the permittivity, and pydefect 0.10.1 for the correction", "known_error": "Twenty-four acceptors' levels were 0.26 eV from measured ones on average, and mostly too deep, and localised holes were up to 0.8 eV too deep; formation energies were 0.5 eV off for Schottky and Frenkel pairs, nearly all in halides, and a like calculation of neutral oxygen vacancies was 0.8 eV off."}, "notes": ["Charges from +1 to −1 were calculated, in a supercell of 48 atoms whose images lie 10.6 Å apart. There, at one mean-value k-point, away from Γ, VASP relaxed nine defect structures with PBEsol, and then, with r²SCAN+rVV10, the best at each charge that the defect held. A relaxation stops, often at its first step in the second functional, once it is predicted to gain under 4 meV more in the first or 8 meV in the second, and that gain is counted. One that runs out of steps may have up to 50 meV left. The size correction (after Kumagai and Oba) uses a static permittivity of 7.1 to 13.5 by axis.", "The competing phases have Tm only as trivalent, so a real phase with another valence could raise the defect's least cost.", "Only the nearest neighbours are listed, so longer bonds may be left out.", "The remaining notes are on the crystal's structure and ground state.", "Tm is calculated as trivalent, with its 4f electrons held in the core, so their moment and levels are left out. Its PAW file is pslibrary's, regenerated with an added f projector that was set by agreement with VASP.", "Tm's empty 4f level may really lie below the conduction band, and narrow the gap.", "The gap in r²SCAN+rVV10 is typically 20 to 30% too narrow, by our tests.", "With spin–orbit coupling a gap in r²SCAN+rVV10 is usually too narrow, so it needn't be nearer the real one than the gap without.", "The ground state's values with spin–orbit coupling are our DFT code's without it, plus the changes that VASP finds in r²SCAN, since our DFT code can't add it with our PAW files that hold 4f electrons in the core."], "caution": "The crystal's structure or ground state is in some doubt; see the notes after the results.", "values": {"host_band_gap_eV": 2.09, "stable_charges": [0, -1], "further_charges_may_be_stable": true, "transition_levels": [{"charges": "0/-1", "above_valence_band_eV": 0.26, "below_conduction_band_eV": 1.83, "kind": "hole localised at the defect"}], "formation_energy_with_fermi_level_at_valence_band_top_eV": {"+1": 0.96, "0": 0.61, "-1": 0.86}, "formation_energy_with_fermi_level_in_mid_gap_eV": -0.18, "growth_for_these_energies": {"favours_the_defect": "most", "chemical_potentials_from_elements_at_0_K_eV": {"Mg": -2.11, "Tm": -4.32}, "in_equilibrium_with": ["solid ZnTe from the Materials Project", "solid Cs₂Te₅ from the Materials Project", "solid Cs₂Mg₃Te₄ from OQMD", "solid Cs₂Zn₃Te₄ (structure by analogy)"]}, "unpaired_electrons_outside_4f_shells": {"0": 1, "-1": 0}, "capture_of_a_carrier": {"charge_before": 0, "captures": "electron", "zero_phonon_line_eV": 1.83, "relaxation_energy_eV": 0.76, "mean_phonon_energy_meV": 14, "huang_rhys_factor": 54.4, "classical_barrier_to_nonradiative_capture_eV": 0.38, "emission_peak_if_radiative_eV": 1.07, "emission_width_at_300_K_eV": 0.47}}, "structure": {"cell": {"a": 4.346, "b": 16.742, "c": 11.509}, "sites": [["Cs", "4c", 0, 0.2549, 0.25], ["Tm", "4a", 0, 0, 0], ["Zn", "4c", 0, 0.5401, 0.25], ["Te", "4c", 0, 0.9419, 0.25], ["Te", "8f", 0, 0.3784, 0.5547]], "relaxed_in": "r²SCAN+rVV10", "starting_structure": "a measured one from the Crystallography Open Database"}, "ground_state": {"method": "r²SCAN+rVV10", "program": "our DFT code", "energy_above_hull_meV_per_atom": 0, "magnetic_order_without_4f_moments": "none"}, "notes_on_the_results": {"notes": ["Aligned by the mean electrostatic potential, HSE06's valence-band top lies 0.22 eV below r²SCAN+rVV10's, and its conduction-band bottom 0.16 eV above r²SCAN+rVV10's, whose gap is 1.71 eV with the supercell's settings. These values leave out spin–orbit coupling, which narrows the ground state's gap by 0.24 eV. The 4f electrons of Tm are held in the core, so any band edge, level or trapping that they would bring is left out. Unless it is said below, a deep level stays put while those edges move, so its depth changes by that edge's shift.", "At the level (0/−1) the hole is localised on a pair of Te that were 4.22 Å apart. Its energy is taken from the orbital that it empties, in the distorted cell with that orbital filled, since r²SCAN would spread it out, and moves with the valence-band top from r²SCAN to HSE06. It isn't known whether the defect can turn positive, since no starting structure put a second hole into the first one's distortion.", "At a charge of −1, it has 6 Te at 2.99 to 3.03 Å and 4 Zn at 3.66 Å, where Tm had 6 Te at 3.04 Å and 4 Zn at 3.67 Å. At a charge of 0 the defect has the localised hole. It is shared by two Te, which close from 4.22 to 3.56 Å and hold 41% of its orbital each.", "At a charge of +1 it or the atoms near it can rearrange, but the best such structure that was found misses being stable by 0.35 eV where it comes nearest: it has 6 Te at 2.77 to 3.07 Å and 2 Zn at 3.39 to 3.42 Å, where Tm had 6 Te at 3.04 Å and 4 Zn at 3.67 Å (of which 2 Zn are now 4.08 Å away), and lies 0.6 Å off the site, and 2 Te atoms have moved 0.7 Å towards the defect's site, and two Te have formed a bond of 2.82 Å.", "At a charge of 0 the defect can capture an electron from the conduction-band bottom, which frees 1.83 eV. The atoms then move, by 7.7 amu^½ Å in mass-weighted distance, and give 0.76 eV to phonons, so the emission peaks at 1.07 eV. Of that relaxation, 0.13 eV is the correction for the cell's size, mostly for the ions' polarisation beyond it. The motion and its forces are only those within the cell. By the forces that set off that motion, the phonons' mean energy is 14 meV, and so the Huang–Rhys factor is 54. That makes the band 0.24 eV wide at half its height in the cold, and 0.47 eV at 300 K. The two states' parabolas cross 0.38 eV up, which is the classical barrier to capture without light. Any error in HSE06's gap passes into these energies. Stiff modes rule the phonons' mean energy, so the Huang–Rhys factor is a lower bound. In our tests in GaN, this method's emission peaks were 0.15 to 0.9 eV too low.", "With the Fermi level less than 1.22 eV below the conduction-band bottom its energy is below zero, so it would form until it had pushed the Fermi level back.", "The remaining notes are on the crystal's structure and ground state.", "The ground state's band edges weren't searched for again with spin–orbit coupling, so its gap with that may be too wide."]}, "run_times": {"this_property": ["Our DFT code, r²SCAN single point, 2 runs (12 atoms): 7 s (24 k-points) and 13 s (120 k-points) on 4 vCPUs (AMD EPYC).", "Our DFT code, r²SCAN single point with band energies (12 atoms, 24 k-points, bands at 49 k-points): 9 s on 16 vCPUs (Intel Xeon).", "Our DFT code, r²SCAN single point with band energies, 2 runs (12 atoms): 7 s (24 k-points, bands at 8 k-points) and 18 s (81 k-points, bands at 4 k-points) on 4 vCPUs.", "Our DFT code, HSE06 single point with band energies (12 atoms, 24 k-points, bands at 1 k-point): 2.1 min on 16 vCPUs (Intel Xeon).", "Our DFT code, r²SCAN DFPT Γ-point phonons, permittivity and Born charges with their ground state (12 atoms, 48 k-points, 768-point k-mesh for the field's response in a reduced basis): 4.2 min on one H100 GPU.", "pydefect, finite-size charge corrections, 12 runs: 2 to 4 s each on 4 vCPUs, summing to 30 s.", "Its runs, timed or not, include those on the perfect crystal, and any on an element, but not those behind its hull of competing phases."]}}